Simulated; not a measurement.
{"formula": "CuTe2", "space_group": "Pa-3", "property": "optical response and colour of a metal", "method": {"name": "r²SCAN", "program": "dft", "known_error": "In our tests on 21 metals, its reflectance near 633 nm missed the measured one by 4 percentage points in the median, but by 19 to 28 in copper, TiN and AuAl₂, and in an earlier test by 38 in VN."}, "notes": ["The spectrum is that of independent particles, without local fields or spin–orbit coupling. The free electrons' damping isn't calculated, but taken as 0.1 eV. The transitions between bands are smeared by 0.1 eV, and their lifetimes, which would smooth peaks and dips, are left out.", "A reflectance is a flat surface's at normal incidence, and the colour is that of its mirror reflection in daylight. They and ε are means over polarisations. The film is free-standing and has that mean ε, and the sunlight is AM1.5G. The sphere is far smaller than the wavelength, and a value for a range is a mean over photon energy.", "r²SCAN puts the filled d bands of Cu too high, so any transitions from them begin too low, in a true metal by some tenths of an eV.", "The lowest plasmon is taken as the first energy at which ε₁ rises through zero with an ε₂ under 2, or under 5 if that zero is sharp. The strongest peak of energy loss can lie far higher. Over 8 eV ε₁ often grazes zero, so the plasmon can be many eV wide, and another zero could have counted. Its energy hasn't been tested against measurement.", "The remaining notes are on the crystal's structure and ground state.", "A real form can lie above another if it is made at high pressure or temperature. DFT can also misrank two forms, as r²SCAN puts rutile above anatase, and hcp Co above bcc."], "caution": "The crystal's structure or ground state is in some doubt; see the notes after the results.", "values": {"unscreened_plasma_energy_of_free_electrons_eV": 3.31, "lowest_plasmon_eV": 17.67, "interband_onset_eV": null, "reflectance_percent": {"450 nm": 49, "550 nm": 50, "633 nm": 51, "650 nm": 51}, "permittivity_at_633_nm": {"ε1": 2.7, "ε2": 19}, "interband_ε2": {"0.5 eV": 68, "0.75 eV": 32, "1 eV": 14, "1.25 eV": 13, "1.5 eV": 15, "2 eV": 19, "3 eV": 9.3, "5 eV": 9.0}, "colour_CIELAB": {"L*": 76, "a*": 1, "b*": 1, "C*": 2}, "sunlight_absorbed_by_an_opaque_piece_percent": 48, "daylight_through_a_10_nm_film_percent": 27, "absorption_of_a_small_sphere_in_water_um2_per_um3": {"400 to 700 nm": 19, "700 to 1350 nm": 7.6}, "mean_interband_ε2_from_800_to_2500_nm": 23}, "structure": {"cell": {"a": 6.638}, "sites": [["Cu", "4a", 0, 0, 0], ["Te", "8c", 0.3792, 0.3792, 0.3792]], "relaxed_in": "r²SCAN", "starting_structure": "a calculated one from the Materials Project"}, "ground_state": {"method": "r²SCAN", "program": "dft", "energy_above_hull_meV_per_atom": 56, "magnetic_order": "none"}, "notes_on_the_results": {"notes": ["The mean ε₁ first rises through zero at 1.18 eV, but with an ε₂ of 12 that is too damped to count as a plasmon. The lowest zero that is sharp, or has little loss, is the plasmon at 17.67 eV.", "Up to 8 eV, the mean ε₂ of the transitions between bands has local peaks of 19 at 1.9 eV, 11 at 4.3 eV and 11 at 5.3 eV. It is already over 1 at 0.3 eV, the lowest energy that is looked at, so no onset is given. A clear window, in which it stays under 1 just above the plasmon, is looked for only where the plasmon lies under 5 eV.", "Between 0.5 and 5 eV, a small sphere of it in water absorbs with its most prominent peak at 3.15 eV, where its cross-section for each volume is 41 μm² per μm³ and ε is −0.57 + 7.1i. The sphere's plasmon needs ε₁ near −3.5 and a small ε₂.", "The remaining notes are on the crystal's structure and ground state.", "Another structure of this formula, one built by analogy with a form of AuTe₂, in space group P2/c, lies 20 meV per atom below the crystal."]}, "run_times": {"this_property": ["r²SCAN single point with independent-particle optics (12 atoms, 250 k-points, 82 empty bands): 22 min on 4 vCPUs (AMD EPYC)."]}}